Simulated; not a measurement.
{"formula": "ZrNI", "space_group": "R-3m", "property": "Seebeck coefficient against doping and temperature", "of": {"carriers": "holes"}, "method": {"name": "Boltzmann equation at a constant relaxation time, on r²SCAN's bands with spin–orbit coupling and without rVV10", "program": "The DFT code and BoltzTraP2 26.3.1", "known_error": "In our tests on 18 doped crystals with gaps under 1 eV in r²SCAN, it missed 76 measured coefficients by 24 μV/K in the median, and nine in ten by under 100. Our checks add no k-points between the lines that a note describes, so a value can occasionally be off by several times what they show, above all where many bands cross near an edge, as in a supercell."}, "notes": ["The undoped values hang on the gap, and the coefficient above all on the assumption that electrons and holes have the same relaxation time. At 300 K they hold only for a perfect crystal, since a real one's defects can outnumber so few carriers.", "Each mass is that of one parabolic band with as many holes and the same conductivity or Seebeck coefficient. Those are of the holes alone, and count the undoped crystal's own among them.", "While one sign of carrier conducts, the coefficient depends on how the relaxation time changes with energy, and not on its length. The second set of values has scattering in proportion to the density of states, which in doped crystals missed measurements by more, nearly always falling short, and sometimes had the wrong sign.", "The highest power factor is sought among the dopings of 10¹⁷ to 10²¹ per cm³ that give the coefficient the carriers' own sign, and leave the Fermi level within 0.5 eV of the gap.", "Doping only moves the Fermi level in the static crystal's bands, which is crude at 10²¹ per cm³. Phonon drag and polarons are left out, and whether the crystal can be so doped or so heated isn't calculated.", "The remaining notes are on the crystal's structure and ground state.", "A real form can lie above another if it is made at high pressure or temperature. DFT can also misrank two forms, as r²SCAN puts rutile above anatase, and hcp Co above bcc.", "With spin–orbit coupling a gap in r²SCAN+rVV10 is usually too narrow, so it needn't be nearer the real one than the gap without."], "caution": "Some of these results are doubtful; see the notes after them.", "structure": {"cell": {"a": 3.724, "c": 31.555}, "sites": [["Zr", "6c", 0, 0, 0.207], ["N", "6c", 0, 0, 0.1392], ["I", "6c", 0, 0, 0.3899]], "relaxed_in": "r²SCAN+rVV10", "starting_structure": "a calculated one from the Materials Project"}, "values": {"net_doping_per_cm3": [1e+18, 1e+19, 1e+20, 1e+21], "seebeck_coefficient_microvolt_per_K": {"300 K": [441, 248, 89, 22], "600 K": [472, 336, 156, 47], "900 K": [84, 319, 206, 72]}, "seebeck_coefficient_with_scattering_by_density_of_states_microvolt_per_K": {"300 K": [391, 200, 58, 8], "600 K": [458, 283, 107, 14], "900 K": [239, 301, 146, 23]}, "seebeck_coefficient_by_axis_microvolt_per_K": {"a": {"300 K": [443, 250, 91, 23], "600 K": [471, 339, 158, 47], "900 K": [74, 319, 208, 72]}, "c": {"300 K": [423, 228, 54, 9], "600 K": [482, 297, 113, 41], "900 K": [359, 332, 161, 74]}}, "conductivity_over_relaxation_time_1e18_per_ohm_m_s": {"300 K": [0.051, 0.51, 4.6, 31], "600 K": [0.051, 0.46, 4.3, 30], "900 K": [0.25, 0.49, 4.0, 29]}, "conductivity_over_relaxation_time_by_axis_1e18_per_ohm_m_s": {"a": {"300 K": [0.071, 0.7, 6.5, 46], "600 K": [0.072, 0.65, 6.1, 45], "900 K": [0.36, 0.7, 5.7, 43]}, "c": {"300 K": [0.012, 0.12, 0.81, 2.0], "600 K": [0.0093, 0.085, 0.65, 2.2], "900 K": [0.026, 0.069, 0.52, 2.3]}}, "undoped_seebeck_coefficient_microvolt_per_K": {"300 K": 180, "600 K": 57, "900 K": 17}, "undoped_seebeck_coefficient_with_scattering_by_density_of_states_microvolt_per_K": {"300 K": 840, "600 K": 367, "900 K": 202}, "undoped_seebeck_coefficient_by_axis_microvolt_per_K": {"a": {"300 K": 138, "600 K": 39, "900 K": 6}, "c": {"300 K": 959, "600 K": 499, "900 K": 349}}, "undoped_conductivity_over_relaxation_time_1e18_per_ohm_m_s": {"300 K": 2.3e-05, "600 K": 0.021, "900 K": 0.24}, "undoped_conductivity_over_relaxation_time_by_axis_1e18_per_ohm_m_s": {"a": {"300 K": 3.3e-05, "600 K": 0.03, "900 K": 0.35}, "c": {"300 K": 3.5e-06, "600 K": 0.0024, "900 K": 0.023}}, "undoped_carriers_of_each_sign_per_cm3": {"300 K": 270000000000000.0, "600 K": 2.6e+17, "900 K": 3.2e+18}, "fermi_level_below_the_valence_band_top_eV": {"300 K": [-0.07, 0.0, 0.1, 0.41], "600 K": [-0.19, -0.07, 0.08, 0.41], "900 K": [-0.24, -0.15, 0.04, 0.39]}, "conductivity_mass_in_electron_masses": {"300 K": [0.55, 0.55, 0.61, 0.9], "600 K": [0.61, 0.61, 0.65, 0.93], "900 K": [0.67, 0.67, 0.71, 0.96]}, "seebeck_mass_in_electron_masses": {"300 K": [0.67, 0.67, 0.67, 0.74], "600 K": [0.68, 0.68, 0.7, 0.79], "900 K": [0.71, 0.71, 0.73, 0.82]}, "highest_power_factor_over_relaxation_time_1e10_W_per_m_K2_s": {"300 K": 4.1, "600 K": 11, "900 K": 19}, "doping_at_that_power_factor_per_cm3": {"300 K": 4e+19, "600 K": 1e+20, "900 K": 3e+20}, "seebeck_coefficient_at_that_power_factor_microvolt_per_K": {"300 K": 140, "600 K": 138, "900 K": 136}, "gap_of_these_bands_eV": 0.62}, "ground_state": {"method": "r²SCAN+rVV10", "program": "dft", "energy_above_hull_meV_per_atom": 13, "magnetic_order": "none"}, "notes_on_the_results": {"notes": ["The undoped crystal's own electrons and holes change the coefficient by 10 μV/K or more up to 10¹⁸ per cm³ at 600 K and up to 10¹⁹ at 900 K, and the second set's often at heavier doping and lower temperature too. Those values hang on the gap, and on giving electrons and holes the same relaxation time. r²SCAN usually makes a gap too narrow. HSE06 gives these bands a gap of 1.07 eV.", "The bands have a gap of 0.62 eV, against a gap of 0.99 eV without spin–orbit coupling.", "Within 0.3 eV of their top, the valence bands have maxima at the zone-boundary point k = (0, 0, 1.5) (one valley) and at Γ (one valley, 0.19 eV lower). Here k is in the reciprocal axes of the conventional cell. Valleys with a barrier of under 15 meV between them count as one. Where two bands cross, the interpolation can make the crossing look like a valley.", "The sums count the calculated bands' states within 1.2 eV of the band edges, with BoltzTraP2's limit on the Fermi function's argument (fd._FD_XMAX) set to 60. For the second set, our script finds the mean squared velocity at each energy in bins of 0.005 meV, on up to eight randomly shifted k-meshes.", "BoltzTraP2 interpolated the bands from 224 k-points that symmetry leaves distinct, and misses further points near the edges by about 1 meV. The crystal's lattice planes lie up to 10.5 Å apart, so each k-point near a band edge was put on a line of 12 across the zone, at right angles to those planes. As a check, the sums were repeated with lines of half as many, and with a Fourier series that is smoother from one line to the next, each time with other random shifts. That changes the given tables of Seebeck coefficients and conductivities by 2% or less, with a coefficient's size taken as at least 86 μV/K and at most 500.", "The values without an axis are for grains of all orientations side by side. It can conduct under 5% as well along c as it does at best, so the coefficient there is of little use, and a few carriers of the other sign can set it.", "The remaining notes are on the crystal's structure and ground state.", "The crystal lies 13 meV per atom above another structure of this formula, one from the Materials Project in space group Pmmn.", "At its size, the gap in r²SCAN+rVV10 is typically 20 to 40% too narrow, by our tests, and can be under half the real one."]}, "run_times": {"this_property": ["r²SCAN single point, 2 runs (6 atoms): 5 s (100 k-points) and 8 s (432 k-points) on 4 vCPUs (AMD EPYC).", "r²SCAN single point with band energies, 2 runs (6 atoms, 100 k-points): 6 s (bands at 20 k-points) and 7 s (bands at 61 k-points) on 4 vCPUs (AMD EPYC).", "r²SCAN+SOC single point with band energies, 2 runs (6 atoms, 100 k-points): 10 s (bands at 49 k-points) and 20 s (bands at 98 k-points) on 16 vCPUs (Intel Xeon).", "r²SCAN+SOC single point with band energies (6 atoms, 100 k-points, bands at 13 k-points): 20 s on 4 vCPUs (Intel Xeon).", "r²SCAN+SOC single point with band energies (6 atoms, 100 k-points, bands at 110 k-points): 76 s on 4 vCPUs (Intel Xeon).", "BoltzTraP2, band interpolation and Boltzmann transport, 3 runs (6 atoms, 7 bands): from 10 s to 11 s (both of those: 224 irreducible k-points) on 4 vCPUs (Intel Xeon), summing to 32 s.", "BoltzTraP2, band interpolation and search for valleys (6 atoms, 7 bands, 120 irreducible k-points): 4 s on 4 vCPUs (AMD EPYC).", "Together these used 19 vCPU-minutes."]}}